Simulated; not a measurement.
{"formula": "Ba5Bi2O10", "space_group": "Cc", "property": "point defect", "of": {"defect": "W on Bi's site", "site": ["Bi", "4a", 0.0241, 0.3473, 0.7042]}, "method": {"name": "r²SCAN supercell at one k-point, searched from several starting structures in PBEsol, relaxed in VASP, given its energies by single points in our DFT code, corrected for its size, and set against HSE06's band edges", "program": "VASP 6.6.1 for the supercells' structures, with our DFT code for their energies, our DFT code for the band edges and the permittivity, and pydefect 0.10.1 for the correction", "known_error": "Twenty donors' levels were 0.15 eV from measured ones on average, but the seven deeper than 0.1 eV were 0.4 off and the worst 1.4; formation energies were 0.5 eV off for Schottky and Frenkel pairs, nearly all in halides, and a like calculation of neutral oxygen vacancies was 0.8 eV off. All those tests but the oxygen vacancies' had VASP's energies for the supercells, and not our DFT code's. The cells weren't relaxed again in our DFT code, which would usually change the energies only slightly."}, "notes": ["Charges from +1 to −1 were calculated, in a supercell of 102 atoms whose images lie 10.8 Å apart. There, at one mean-value k-point, away from Γ, VASP relaxed twelve defect structures with PBEsol, and then, with r²SCAN, the best at each charge that the defect held. A relaxation stops, often at its first step in the second functional, once it is predicted to gain under 4 meV more in the first or 8 meV in the second, and that gain is counted. One that runs out of steps may have up to 50 meV left. The size correction (after Kumagai and Oba) uses a static permittivity of 18 to 23 by axis. Of two sites it is on the one that is lowest at a charge of +1, by 0.00 eV in PBEsol. Its other charges were started only there, and on another site its levels may differ.", "Where W has a partly filled d or f shell, its levels are less sure, since r²SCAN misplaces such a shell.", "Each charge's spin was chosen at a k-point that splits degenerate levels, and in PBEsol unless another came close there, so a higher one may be the true one. Only the nearest neighbours are listed, so longer bonds may be left out. In such a compound of Bi, HSE06's gap may be too wide as well as too narrow, and the levels' depths err with it. The edges' error also passes into the formation energies of charged states, and of those with a shallow or localised carrier.", "Spin–orbit coupling is left out, though it is strong in the 5d shell of W, so any level or spin that involves that shell is less sure.", "The remaining notes are on the crystal's structure and ground state.", "The gap in r²SCAN is typically 20 to 30% too narrow, by our tests."], "caution": "Some of these results are doubtful; see the notes after them.", "values": {"host_band_gap_eV": 2.79, "stable_charges": null, "transition_levels": [{"charges": "+1/0", "above_valence_band_eV": null, "below_conduction_band_eV": null}], "formation_energy_with_fermi_level_at_valence_band_top_eV": {"+1": -0.78, "0": null}, "formation_energy_with_fermi_level_in_mid_gap_eV": 0.61, "growth_for_these_energies": {"chemical_potentials_from_elements_at_0_K_eV": {"W": -9.77, "Bi": -2.54}, "in_equilibrium_with": ["solid BaO from the Materials Project", "solid Ba₄Bi₂O₉ (structure by analogy)", "solid Ba₂BiO₄ (structure by analogy)", "solid Ba₃WO₆ (structure by analogy)"]}}, "structure": {"cell": {"a": 6.254, "b": 10.869, "c": 18.474, "beta": 88.55}, "sites": [["Ba", "4a", 0, 0.0088, 0], ["Ba", "4a", 0.0223, 0.0145, 0.7442], ["Ba", "4a", 0.0226, 0.3175, 0.8951], ["Ba", "4a", 0.0475, 0.3409, 0.3507], ["Ba", "4a", 0.505, 0.1685, 0.6235], ["Bi", "4a", 0.0241, 0.3473, 0.7042], ["Bi", "4a", 0.4951, 0.1716, 0.0416], ["O", "4a", 0.0899, 0.4811, 0.2439], ["O", "4a", 0.182, 0.2136, 0.4779], ["O", "4a", 0.2532, 0.3829, 0.6112], ["O", "4a", 0.2119, 0.2353, 0.0032], ["O", "4a", 0.2562, 0.2541, 0.7586], ["O", "4a", 0.2699, 0.1843, 0.2745], ["O", "4a", 0.3157, 0.067, 0.1256], ["O", "4a", 0.4463, 0.4184, 0.3729], ["O", "4a", 0.5182, 0.0174, 0.9781], ["O", "4a", 0.4655, 0.3077, 0.132]], "relaxed_in": "r²SCAN", "starting_structure": "a guess, made by putting other elements into another crystal's structure, and relaxing or resizing it with learned potentials"}, "ground_state": {"method": "r²SCAN", "program": "our DFT code", "energy_above_hull_meV_per_atom": 5, "magnetic_order": "none"}, "notes_on_the_results": {"notes": ["Aligned by the mean electrostatic potential, HSE06's valence-band top lies 0.71 eV below r²SCAN's, and its conduction-band bottom 0.28 eV above r²SCAN's, whose gap is 1.80 eV with the supercell's settings. These values leave out spin–orbit coupling, which widens the ground state's gap by 0.02 eV. Unless it is said below, a deep level stays put while those edges move, so its depth changes by that edge's shift.", "The formation energies and levels are from single points in our DFT code with r²SCAN, at the same k-point, on the structures that VASP relaxed: the perfect cell's and the defect's at charges of +1, 0 and −1. The elements' energies are our DFT code's too, as the chemical potentials are. The structures, the spins, the orbitals that decide which states count and the trapped electron's binding are VASP's. So are r²SCAN's own gap and band edges above.", "The level (+1/0) isn't settled: at a charge of 0, the search for a trapped electron found only one that has at most a quarter of its orbital on any one atom, and whose depth this method can't give. Such a carrier can still be a small polaron that one atom shares with its neighbours. By r²SCAN or r²SCAN+rVV10, with the self-interaction taken out, most that we examined had over two thirds of their orbital on seven atoms.", "At a charge of +1, it has 6 O at 1.82 to 2.18 Å, where Bi had 6 O at 2.05 to 2.24 Å. At a charge of −1, it has 6 O at 1.94 Å, where Bi had 6 O at 2.05 to 2.24 Å, and one O atom has moved 1.0 Å away from the defect's site.", "By these energies the crystal can't form from O₂ at 1000 K and 1 bar (−1.10 eV for O), so, of the growths that its competing phases allow, the one that needs the least of that gas is taken, whether or not it is the best. These energies put the crystal 5 meV per atom above its competing phases of other formulas, which is within the functional's error, so it is taken as level with them, which narrows the chemical potentials' range or fixes them.", "These further numbers aren't settled. A state at a charge of 0 isn't counted, since a carrier might trap itself more deeply. If it is counted, then by r²SCAN's own states, at +1, 0 and −1, the metastable (+1/0) lies 0.48 eV below the conduction-band bottom. At a charge of 0 the search for a trapped electron found one that is bound by 0.82 eV, but only 23% of it lies on its leading atom. The distortion that traps the electron costs 0.87 eV, so that its light would peak at 1.09 eV.", "At a charge of −1, but for the move of the conduction-band bottom to HSE06's, electrons are bound hardly more deeply than in the perfect crystal, if at all, and may lie on the host. So that charge isn't counted. Whether a charge more negative than 0 is stable isn't known, since that turns on an energy that this method can't give.", "These numbers aren't settled, and are only for information. The charges that came out stable are +1 and −1. With the Fermi level at the valence-band top, the formation energy came out at 1.98 eV or less at a charge of 0 and 3.15 eV at −1. A bound isn't a run's energy, but that of the next charge with a weakly bound carrier added. Counted from the valence-band top, the runs put the level (+1/−1) at 1.97 eV.", "With the Fermi level less than 0.78 eV above the valence-band top its energy is below zero, so it would form until it had pushed the Fermi level back.", "The remaining notes are on the crystal's structure and ground state.", "The crystal's relaxation moved far from the starting structure."]}, "run_times": {"this_property": ["Our DFT code, r²SCAN single point (34 atoms, 16 k-points): 43 s on 4 vCPUs (Intel Xeon).", "Our DFT code, HSE06 single point with band energies (34 atoms, 16 k-points, bands at 1 k-point): 4.3 min on 32 vCPUs (Intel Xeon).", "Our DFT code, r²SCAN single point with band energies (34 atoms, 30 k-points, bands at 4 k-points): 26 s on 16 vCPUs (Intel Xeon).", "Our DFT code, r²SCAN DFPT Γ-point phonons, permittivity and Born charges with their ground state (34 atoms, 30 k-points, further k-points of its own for the field's response): 3.1 min on 16 vCPUs (AMD EPYC).", "pydefect, finite-size charge corrections, 18 runs: 2 to 6 s each on 4 vCPUs, summing to 63 s.", "Our DFT code, r²SCAN single point, 4 runs (102 atoms, 1 k-point): from 57 s to 3.9 min (spin-polarised) on 4 vCPUs (Intel Xeon), summing to 7.8 min.", "Its runs, timed or not, include those on the perfect crystal, and any on an element, but not those behind its hull of competing phases."]}}